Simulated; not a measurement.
{"formula": "Co21In2B6", "space_group": "Fm-3m", "property": "plasma frequency and Fermi velocity", "method": {"name": "r²SCAN", "program": "The DFT code and BoltzTraP2 26.3.1", "known_error": "In our tests on 28 metals, its plasma frequencies missed the measured ones by 13% in the median and were mostly too high, most of all in the magnets Fe and FeSn, at 1.7 and 2.6 times the measured."}, "notes": ["BoltzTraP2 interpolated the bands from 455 irreducible k-points. The sums over the Fermi surface are at 300 K, without spin–orbit coupling. The plasma frequency is Drude's, unscreened. All electrons are taken to have one mean free path λ, which isn't calculated. Correlations that make electrons heavier are left out.", "These are the figures of the magnetic order that is given, and can change much with that order.", "The remaining notes are on the crystal's structure and ground state.", "r²SCAN puts the magnetic metals Cr, Fe and Co too low in energy beside many of their compounds, so one that has been made can seem unstable, most of all where that element is among its competing phases.", "r²SCAN can give a metal moments that are too large, or that the real one lacks, and can choose the wrong order."], "structure": {"cell": {"a": 10.538}, "sites": [["Co", "4a", 0, 0, 0], ["Co", "32f", 0.3877, 0.3877, 0.3877], ["Co", "48h", 0, 0.1707, 0.1707], ["In", "8c", 0.25, 0.25, 0.25], ["B", "24e", 0.2699, 0, 0]], "relaxed_in": "r²SCAN", "starting_structure": "a calculated one from the Materials Project"}, "values": {"plasma_frequency_eV": 2.94, "rms_fermi_velocity_1e5_m_per_s": 2.0, "resistivity_times_mean_free_path_1e-16_ohm_m2": 15.1, "spin_polarisation_of_current_percent": 62}, "ground_state": {"method": "r²SCAN", "program": "dft", "energy_above_hull_meV_per_atom": 60, "magnetic_order": "ferromagnetic"}, "notes_on_the_results": {"notes": ["The mean plasma frequency is 2.65 eV for the majority spin and 1.27 eV for the minority spin, which add in squares. In these sums the two spins have 0.20 and 0.64 states per eV and atom, with root-mean-square velocities of 3.69 and 0.99 × 10⁵ m/s. With one relaxation time, the current's spin polarisation is 62%, in favour of the majority spin."]}, "run_times": {"this_property": ["r²SCAN single point with band energies, 16 runs (29 atoms, 7×7×7 k-mesh, spin-polarised): from 30 s (bands at 20 k-points) to 96 s (bands at 160 k-points) on 16 vCPUs (AMD EPYC), summing to 18 min.", "BoltzTraP2, band interpolation and Boltzmann transport, 5 runs (29 atoms): from 11 s (34 bands, 20 irreducible k-points) to 19 s (36 bands, 455 irreducible k-points) on 4 vCPUs (AMD EPYC), summing to 65 s.", "Together these used 4.9 vCPU-hours."]}}